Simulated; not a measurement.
{"formula": "TaW3B4", "space_group": "Pmm2", "property": "Bader charges", "method": {"name": "r²SCAN, with Bader's analysis of the density", "program": "our DFT code", "known_error": "In our tests on over 100 crystals, our DFT code's and VASP's mean charges of an element differed by 0.01 e in the median, and by about 0.3 e at most, in perchlorates, where our DFT code's match a calculation with all the electrons."}, "notes": ["Sites are numbered by element in the order of the structure's list, and are given only where an element's atoms differ by 0.05 e or more.", "A Bader charge is not an oxidation state: in a salt it's usually smaller, and in an alloy it also counts how the atoms share the space.", "Our own script averages the atoms' charges, and gives any maximum of the density on a bond between two like atoms of a non-metal or metalloid to those atoms.", "Electrons between the atoms, as in an electride, count as an atom's unless the density has a maximum there.", "The values leave out spin–orbit coupling."], "structure": {"cell": {"a": 3.097, "b": 3.194, "c": 8.529}, "sites": [["Ta", "1a", 0, 0, 0], ["W", "1b", 0, 0.5, 0.5003], ["W", "1c", 0.5, 0, 0.2927], ["W", "1d", 0.5, 0.5, 0.7864], ["B", "1a", 0, 0, 0.705], ["B", "1b", 0, 0.5, 0.2077], ["B", "1c", 0.5, 0, 0.5823], ["B", "1d", 0.5, 0.5, 0.0894]], "relaxed_in": "r²SCAN", "starting_structure": "a calculated one from the Materials Project"}, "values": {"mean_charges_e": {"Ta": 1.33, "W": 0.74, "B": -0.88}, "charges_of_unlike_sites_e": {"W1": 0.81, "W2": 0.79, "W3": 0.61, "B1": -0.86, "B2": -0.86, "B3": -0.81, "B4": -1.0}, "mean_basin_volumes_Å3": {"Ta": 11.8, "W": 13.2, "B": 8.3}}, "ground_state": {"method": "r²SCAN", "program": "our DFT code", "energy_above_hull_meV_per_atom": 11, "magnetic_order": "none"}, "run_times": {"this_property": ["Our DFT code, r²SCAN single point with Bader charges (8 atoms, 968 k-points): 37 s on 4 vCPUs (AMD EPYC)."]}}